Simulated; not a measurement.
{"material": "amorphous In₉₅Sn₅ oxide", "family": "amorphous oxide semiconductors", "design": {"base": "In", "second": "Sn", "second_percent": 5, "third": null, "third_percent": 0, "fourth": null, "fourth_percent": 0}, "nominal_atomic_percent": {"In": 37.62, "O": 60.4, "Sn": 1.98}, "method": "One cell of this glass, which learned potentials quenched from the melt and DFT then relaxed. One cell's values scatter about the glass's. Springs kept the hot anions from pairing. So fast a quench leaves more disorder than a real glass has, and the composition may really crystallise or unmix. VASP then calculated the cells in r²SCAN+rVV10 at one k-point, without spin. A cell counts as relaxed if no force is over 0.15 eV/Å. A learned potential proposes how the ions follow a strain or a field, and directions in which it slides are pinned. That can leave one cell's modulus a fifth too high. The moduli are Voigt's averages, an upper bound. Neighbours are counted within 1.32 times the cation's usual distance to its three nearest anions, and their means are over the cations. The mean bond length averages each kind of bond's median. The formation energy is from the elements' crystals and molecules, whose runs had their own cutoff and k-meshes, with no correction. The electrons' responses are plain r²SCAN's. ε∞ is from our DFT code, by perturbation theory on a 3×3×3 mesh, with the cells as VASP had relaxed them. The ions' part of κ is VASP's, with Born charges from a finite field at one k-point. The spectrum is VASP's, of independent electrons on a 3×3×3 mesh, with the empty bands raised by HSE06's shift. Tauc's line is fitted where α is 30,000 to 200,000 per cm, and no gap is given where it ends well below the cells' lowest transitions. The index is at 633 nm, from our DFT code's ε∞, with that spectrum's dispersion.", "check_against_measurements": {"summary": "Against measurements on dense films and bulk glasses of oxides and oxynitrides, this method's mean error, and its root-mean-square error in a change, were: density 1% low and 5% (45 cases); Young's modulus 18% low and 21% (29 cases); index 1% high and 3% (34 cases); dielectric constant κ 3% low and 37% (76 cases); Tauc gap 13% low and 23% (31 cases, and 1 with no value). Over amorphous materials of all sorts, they were 1% high and 2% for 50 bond lengths, and 1% high and 13% for 53 coordination numbers. No formation energy or thermal conductivity was compared. Those cases had ε∞ from VASP's finite field at one k-point, so the index and κ with our DFT code's ε∞ haven't been compared with measurements.", "properties": {"density": {"bar": "met", "least_change_taken_as_resolved": "12%"}, "Young's modulus": {"bar": "missed, with an error in a change of 21% (23% among films), against a bar of 11% and 64% for predicting no change", "least_change_taken_as_resolved": "26%"}, "refractive index": {"bar": "missed, with an error in a change of 4.1% among films, against a bar of 3.5% and 19% for predicting no change", "least_change_taken_as_resolved": "7%"}, "dielectric constant κ": {"bar": "missed, with an error in a change of 37% (45% among films), against a bar of 15% and 90% for predicting no change", "least_change_taken_as_resolved": "57%"}, "mean bond length": {"bar": "missed, with an error in a change of 2.7% among films, against a bar of 2% and 22% for predicting no change", "least_change_taken_as_resolved": "4%"}, "mean coordination number": {"bar": "missed, with an error in a change of 13% (15% among films), against a bar of 10% and 69% for predicting no change", "least_change_taken_as_resolved": "17%"}}}, "atoms_in_the_cell": {"In": 38, "O": 61, "Sn": 2}, "density_g_per_cm3": 6.948, "youngs_modulus_gpa": 112.302, "mean_coordination": 5.775, "mean_bond_length_angstrom": 2.161, "formation_energy_ev_per_atom": -1.79, "static_dielectric_constant": 19.809, "refractive_index": 2.211, "bulk_modulus_gpa": 101.635, "shear_modulus_gpa": 42.673, "electronic_dielectric_constant": 4.555, "hse06_gap_between_levels_at_gamma_ev": 2.108, "failures": [], "structure_from_the_learned_potential": {"cubic_cell_side_angstrom": 11.034, "positions_angstrom": {"In": [[1.618, 6.766, 7.178], [6.558, 4.648, 0.21], [1.808, 7.52, 10.557], [10.931, 1.124, 9.115], [0.123, 2.422, 1.302], [2.181, 4.284, 5.013], [2.435, 9.793, 8.285], [7.142, 5.564, 5.018], [3.354, 2.658, 1.281], [9.815, 2.882, 4.176], [8.658, 0.653, 6.895], [4.458, 5.056, 8.179], [4.403, 5.771, 2.819], [2.956, 0.432, 3.721], [8.381, 0.26, 3.202], [7.404, 8.93, 5.334], [10.167, 6.915, 4.781], [5.043, 1.696, 9.371], [1.268, 5.472, 1.862], [4.328, 8.415, 5.366], [7.387, 3.554, 7.996], [7.913, 9.163, 10.6], [10.257, 8.868, 1.734], [10.889, 10.132, 5.139], [5.432, 10.87, 1.757], [10.357, 4.176, 6.951], [8.114, 1.332, 10.929], [2.189, 8.371, 2.79], [2.526, 10.652, 0.424], [5.324, 1.244, 5.701], [7.246, 6.855, 8.009], [1.765, 1.674, 6.628], [9.866, 6.002, 9.701], [10.195, 8.941, 7.901], [9.112, 5.472, 1.829], [1.865, 4.212, 9.437], [4.942, 7.584, 10.814], [7.023, 7.931, 2.46]], "O": [[4.311, 10.512, 5.067], [3.081, 8.268, 7.014], [8.855, 4.246, 5.359], [9.47, 10.766, 8.733], [6.972, 1.255, 1.676], [8.66, 7.704, 1.071], [4.225, 0.982, 0.176], [6.861, 9.883, 3.46], [4.212, 0.002, 8.149], [9.193, 2.453, 7.718], [0.495, 5.558, 5.644], [8.973, 10.486, 0.743], [10.699, 4.214, 2.512], [7.625, 3.976, 2.078], [1.662, 3.709, 0.441], [0.223, 6.296, 0.195], [2.948, 5.077, 6.736], [9.6, 0.9, 5.026], [9.573, 9.453, 3.587], [6.937, 1.793, 4.409], [3.405, 8.93, 10.24], [0.557, 2.927, 5.41], [10.01, 2.157, 10.645], [3.577, 9.972, 2.176], [6.759, 10.912, 6.587], [0.913, 10.889, 6.989], [5.802, 5.894, 9.659], [3.296, 7.147, 4.072], [5.758, 2.379, 7.431], [1.498, 10.036, 3.946], [0.171, 8.171, 6.135], [2.862, 6.112, 9.296], [8.695, 5.167, 8.132], [8.305, 7.102, 6.067], [9.083, 9.705, 6.305], [9.695, 1.682, 2.516], [8.918, 7.821, 9.127], [0.92, 8.275, 8.788], [2.696, 4.398, 3.032], [4.538, 1.592, 2.872], [1.121, 9.097, 0.97], [6.051, 7.428, 4.312], [8.497, 6.495, 3.502], [6.126, 9.11, 0.865], [1.833, 1.268, 1.856], [1.629, 0.16, 9.693], [6.229, 5.24, 7.021], [5.946, 8.418, 6.839], [8.58, 5.08, 10.952], [3.803, 3.395, 9.32], [6.746, 0.11, 9.637], [0.366, 5.361, 8.408], [3.252, 2.078, 5.306], [5.58, 4.494, 4.082], [0.317, 7.186, 2.942], [6.362, 8.425, 9.341], [4.99, 3.874, 1.423], [0.956, 2.71, 8.218], [2.933, 6.8, 1.318], [5.834, 6.468, 1.404], [6.832, 2.88, 10.007]], "Sn": [[5.89, 9.979, 8.162], [6.183, 2.899, 2.909]]}}, "structure_relaxed_by_dft": {"cubic_cell_side_angstrom": 11.005, "positions_angstrom": {"In": [[1.605, 6.762, 7.135], [6.56, 4.639, 0.212], [1.809, 7.506, 10.535], [10.874, 1.136, 9.071], [0.13, 2.414, 1.303], [2.181, 4.273, 4.993], [2.417, 9.777, 8.272], [7.126, 5.539, 4.997], [3.355, 2.659, 1.301], [9.773, 2.873, 4.168], [8.599, 0.655, 6.885], [4.453, 5.053, 8.15], [4.413, 5.771, 2.834], [2.933, 0.432, 3.712], [8.359, 0.249, 3.181], [7.376, 8.91, 5.311], [10.138, 6.916, 4.759], [5.037, 1.696, 9.348], [1.283, 5.45, 1.863], [4.303, 8.387, 5.341], [7.379, 3.554, 7.968], [7.898, 9.171, 10.545], [10.224, 8.851, 1.729], [10.843, 10.12, 5.137], [5.417, 10.835, 1.75], [10.349, 4.161, 6.937], [8.096, 1.339, 10.9], [2.175, 8.348, 2.786], [2.515, 10.632, 0.424], [5.305, 1.247, 5.668], [7.226, 6.836, 7.978], [1.773, 1.679, 6.632], [9.843, 5.995, 9.674], [10.169, 8.932, 7.892], [9.119, 5.461, 1.82], [1.867, 4.215, 9.424], [4.93, 7.555, 10.769], [7.015, 7.906, 2.434]], "O": [[4.277, 10.479, 5.055], [3.075, 8.254, 7.004], [8.815, 4.215, 5.372], [9.406, 10.729, 8.755], [6.954, 1.256, 1.665], [8.642, 7.684, 1.038], [4.212, 0.985, 0.179], [6.826, 9.852, 3.444], [4.176, 0.022, 8.114], [9.184, 2.433, 7.72], [0.488, 5.543, 5.609], [8.953, 10.47, 0.772], [10.689, 4.197, 2.528], [7.639, 3.963, 2.103], [1.666, 3.696, 0.447], [0.233, 6.262, 0.199], [2.937, 5.077, 6.72], [9.569, 0.894, 5.023], [9.524, 9.391, 3.598], [6.944, 1.78, 4.401], [3.405, 8.927, 10.203], [0.558, 2.908, 5.397], [9.986, 2.162, 10.623], [3.563, 9.934, 2.178], [6.718, 10.864, 6.552], [0.883, 10.873, 6.991], [5.818, 5.873, 9.615], [3.241, 7.1, 4.09], [5.783, 2.347, 7.406], [1.469, 10.008, 3.934], [0.172, 8.16, 6.117], [2.902, 6.101, 9.32], [8.687, 5.161, 8.1], [8.28, 7.089, 6.043], [9.042, 9.681, 6.311], [9.682, 1.662, 2.509], [8.893, 7.807, 9.105], [0.916, 8.251, 8.77], [2.714, 4.37, 3.015], [4.536, 1.585, 2.887], [1.114, 9.075, 0.959], [5.994, 7.38, 4.263], [8.471, 6.478, 3.487], [6.116, 9.087, 0.845], [1.831, 1.262, 1.874], [1.595, 0.166, 9.675], [6.21, 5.219, 6.981], [5.911, 8.38, 6.805], [8.582, 5.036, 10.921], [3.79, 3.377, 9.255], [6.717, 0.106, 9.6], [0.385, 5.371, 8.384], [3.248, 2.079, 5.296], [5.562, 4.463, 4.08], [0.307, 7.162, 2.92], [6.34, 8.404, 9.299], [4.999, 3.861, 1.412], [0.951, 2.724, 8.202], [2.938, 6.792, 1.328], [5.828, 6.443, 1.388], [6.823, 2.874, 9.978]], "Sn": [[5.84, 9.948, 8.127], [6.183, 2.887, 2.899]]}}, "run_times": ["r²SCAN response to a field in our DFT code, 4 runs (101 atoms): 33 to 48 s each on one H100."]}